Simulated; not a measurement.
{"formula": "K2Cu2NpTe4", "space_group": "C2/m", "property": "magnetic ordering temperature, exchange couplings and magnons", "method": {"name": "r²SCAN+rVV10 fit to collinear orders' energies, with a classical Monte Carlo", "program": "The DFT code and UppASD 6.0.2", "known_error": "Our tests had too few crystals with such spins to give its error."}, "notes": ["These values belong to the calculated collinear order, which may well not be the real one, and another order would have others.", "The couplings are from the energies of collinear orders, with the relaxed crystal held. 14 runs were made, in cells of up to 36 atoms. The k-meshes have 18 to 48 points.", "The Curie–Weiss temperature is much rougher than an ordering temperature, and can have the wrong sign where couplings compete.", "With the same couplings, quantum spins S would have mean-field and Curie–Weiss temperatures (S + 1)/S times as large as these classical ones.", "The remaining notes are on the crystal's structure and ground state.", "A partly filled 5f shell has several states in r²SCAN, and a calculation can end in one that is up to 0.1 eV per atom above the lowest, with another gap and another ranking of the magnetic orders.", "The ground state's moments on neptunium are the spins alone, without the orbital moments that spin–orbit coupling brings. The real moments on neptunium, and their order, may be quite different, or they may vanish.", "r²SCAN+rVV10 can choose the wrong magnetic order, or give one to a crystal that really has none."], "caution": "Some of these results are doubtful; see the notes after them.", "structure": {"cell": {"a": 15.731, "b": 4.316, "c": 8.35, "beta": 109.86}, "sites": [["K", "4i", 0.1346, 0, 0.5599], ["Cu", "4i", 0.3161, 0, 0.0082], ["Np", "2a", 0, 0, 0], ["Te", "4i", 0.2029, 0, 0.1842], ["Te", "4i", 0.4775, 0, 0.2426]], "relaxed_in": "r²SCAN+rVV10", "starting_structure": "a calculated one from the Alexandria database"}, "values": {"neel_temperature_K": null}, "ground_state": {"method": "r²SCAN+rVV10", "program": "dft", "energy_above_hull_meV_per_atom": 0, "magnetic_order": "antiferromagnetic"}, "notes_on_the_results": {"notes": ["The fit is too poor for any of the figures below to be given as a value. Such a misfit comes from couplings of more than two spins, from orbitals that are filled differently in different orders, or from longer couplings than could be fitted.", "They are fitted to E = −Σ J e·e over pairs of unit vectors, so a positive J favours parallel spins. There are 4 couplings, out to 8.6 Å, which take in those of longer bonds. Of the couplings, 1 is too small to tell from none, and taken as none. The fit misses the energies by 2.6 meV per spin, where those energies span 28 meV per spin. The spins are Np 3.0 μB, by the orders' net moments. Spin–orbit coupling is left out, and the functional describes the f moments of Np badly, so what follows may be far from the truth.", "The chief couplings in meV, each with the first atom's number of such neighbours and how their spins lie: Np–Np −10.6 (2 at 4.32 Å, opposed), +2.8 (4 at 8.16 Å, half opposed), −4.8 (2 at 8.63 Å, parallel).", "All of one atom's couplings add up to: Np +11.5 meV. In such a sum each counts as positive where it favours this order. In the model, parallel spins lie 16 meV per spin above this order, with the structure held.", "Cooled in UppASD, the model ends in a spiral or canted state, 4.8 meV per spin below this order. That gain is 45.7% of the cooled state's energy. In that state the Np–Np pairs at 4.32 Å that are opposed in this order have a mean cosine of −0.42, and the Np–Np pairs at 8.63 Å that are parallel in this order have a mean cosine of −0.65. The gain is under twice what the fit misses its own energies by, so it doesn't show which state is really lower.", "In a classical Monte Carlo (UppASD) the cooled state orders at 27 K, against 81 K in mean field. That state isn't the collinear order that was calculated. In one direction its order has next to no stiffness, since its layers or chains are hardly coupled or since couplings cancel, and a lone layer or chain of such spins never quite orders. So the Monte Carlo's figure is only an estimate: the temperature at which the order spreads across the finite sample that was simulated, or across one of its layers. Whether and where the real crystal orders would depend on its anisotropy and on quantum fluctuations, which are left out. The Curie–Weiss temperature is −75 K for these classical spins.", "The remaining notes are on the crystal's structure and ground state.", "Against the structure on which the magnetic orders were first compared, the lowest one's relaxation strains the crystal by up to 1.3% and shifts atoms by up to 0.05 Å.", "The ground state's band edges weren't searched for again with spin–orbit coupling, so its gap with that may be too wide.", "In r²SCAN+rVV10, a gap as narrow as this crystal's is often half the real one, or less."]}, "run_times": {"this_property": ["r²SCAN+rVV10 single point, 14 runs (spin-polarised): from 81 s (18 atoms, 36 k-points) to 11 min (36 atoms, 24 k-points) on 16 vCPUs (Intel Xeon), summing to 84 min.", "UppASD, classical Heisenberg Monte Carlo temperature scan with the model's ground state (2 spins and 8 couplings per cell, supercells of some thousands of spins): 56 s on 16 vCPUs (AMD EPYC).", "Together these used 23 vCPU-hours."]}}